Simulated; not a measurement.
{"property": "formation energy and charge levels of a defect in a 2D semiconductor or insulator", "host": "monolayer WSe₂ (2H)", "formula": "WSe2", "defect": "an adatom of Ru", "symbol": "Ru_ad", "series": ["Adatoms on monolayer WSe₂, with what is put in changing", "Monolayers with Ru as an adatom, with the host changing"], "method": "Plane-wave PAW DFT in our DFT code, on a free-standing monolayer that repeats only in its plane, with no symmetry and no vibrations. r²SCAN+rVV10 made 93 rough relaxations in a cell of 48 sites at one k-point, from different sites, remade bonds, random moves and net spins, and from the lowest neutral shapes among 120 relaxations in the learned potential PET-MAD and in another. r²SCAN+rVV10 relaxed the lowest few at each charge in the main cell of 108 sites at Γ, and HSE06, which has no dispersion here, relaxed the lowest few of those, and each charge's shape at the next. r²SCAN+rVV10 also tried HSE06's lowest. rev-vdW-DF2 relaxed only r²SCAN+rVV10's lowest, or failing that HSE06's. Each of these three functionals has its own lattice, which is held. Forces were brought under 0.025 eV/Å. The charges from −2 to +2 were tried. The screened hybrid is a single point on HSE06's structure. It is r²SCAN with a share of exact exchange that follows the sheet's calculated screening, from 6% at short range to 100% at long range. Spin–orbit coupling is only in the values that name it, which are single points with any moment along the normal. Each listed charge's lowest state in the main cell was tested by our DFT code's search for lower electronic states. A charged cell is corrected to a lone defect by our own form of the dielectric-slab correction (after Komsa and others, Phys. Rev. X 4, 031044), with r²SCAN+rVV10's static polarisabilities and the far atoms' potentials.", "lab_check_and_known_error": "This kind missed its lab check for levels, sites and ionisation energies, and passed it for the type of doping. The levels were measured by tunnelling in Mo and W dichalcogenides on substrates, while these sheets are free, and are themselves uncertain by 0.1 to 0.35 eV. With spin–orbit shifts added, HSE06's one-electron levels missed 21 measured depths by 0.30 eV on average (14% of the gap, against a mark of 10%), mostly by being shallower, and ordered 87% of clearly different pairs rightly. Its charge transition levels missed 12 by 0.29 eV (15%), the screened hybrid's by 0.27 (14%), and both ordered only 55% rightly. HSE06 had the measured type of doping in 24 of 26 cases, and the site, shape or spin in 10 of 14, some of them measured on thicker crystals, and two hosts' ionisation energies missed by 3% on average. Before doubtful measurements were set aside those were 25 of 29, 10 of 15 and, for three hosts, 6%. No formation energy was checked against a measurement. In r²SCAN+rVV10, and mostly in Mo and W dichalcogenides, a cell about twice as large moved formation energies and levels by 0.02 eV on average (under 1% of the mean energy or gap), though a shallow carrier's can move by 0.2. In that functional VASP repeated 49 formation energies to 0.02 eV on average (0.7% of their mean size), and 99 levels to under 0.01 eV (0.3% of the gap). In 59 cases from across this kind, a search with three times the starts found an HSE06 state that was over 0.1 eV lower (4% of a typical gap) at 10 of 195 charges, by up to 0.85 eV, though at none in a Mo or W dichalcogenide.", "definitions": "A defect counts as named while its guests stay near their sites and no other atom leaves its own by most of a bond. Other defects of the same atoms, such as swaps, weren't searched in full. Charge transition levels are thermodynamic, between the lowest shapes and spins found at each charge, and include the weakly screened energy of charging a sheet in vacuum. Of the band gaps, only the screened hybrid's and G₀W₀'s have that energy too, so a level just beyond another method's edge (a negative depth) can be inside a free sheet's gap. The screened hybrid's depths can be a few tenths of an eV too large, as its gap is mostly wider than G₀W₀'s and lacks spin–orbit coupling. A substrate or a dielectric would narrow the gap, and make donors and acceptors shallower. A carrier spreads over the cell if its mean weight on the outer half of the atoms is over 60% of that on all. A charge that is only such a carrier isn't counted, and a method that doesn't hold a charge has no value for its levels. A defect that is positive at mid-gap acts as a donor, and one that is negative as an acceptor, while a neutral one may still be a deep trap. There two charges are given where a level lies within 0.1 eV, and a neutral defect's spread carrier counts as given up. The screening length is 2π times the in-plane polarisability. One-electron levels are Kohn–Sham eigenvalues above that method's valence band, aligned by the far atoms with no charge correction. They're among the ten bands on either side of the last filled one, less those that spread over the cell. Without spin or spin–orbit coupling each holds two electrons. HSE06's solid reservoirs have r²SCAN+rVV10's cells, which are scaled to its own minimum unless they hold layers, chains or molecules. In a limit that is rich in one of the host's elements, the monolayer sets the other's, and no further compound is considered. A method in which the monolayer is unstable against its elements has no such limits. Heights count from the bent sheet, and nearest atoms are in Å from the defect's middle, with z along the normal. Moments are Hirshfeld's. A small v is a vacancy.", "notes": ["HSE06 suits metals poorly, so its formation energies that rest on metallic Ru are less sure, though the levels don't rest on that. In HSE06, r²SCAN+rVV10 and rev-vdW-DF2 that metal has a cohesion of about 5.3, 6.7 and 7.2 eV an atom.", "In r²SCAN+rVV10 neutral Ru_ad is metastable, since the same atoms are lower as another defect, which is described at the end. No barrier between them was calculated, and no other neutral value is of that form.", "At the charge +2, HSE06 didn't hold a further hole at the defect.", "In r²SCAN+rVV10 the level to the charge -2 lies well inside the conduction band, and isn't listed."], "host_values": {"lattice_constants_Å": {"HSE06": [3.287], "r²SCAN+rVV10": [3.299], "rev-vdW-DF2": [3.304]}, "bonds_in_HSE06_Å": {"W–Se": [2.52]}, "band_gap_eV": {"HSE06": 2.08, "screened hybrid": 2.58, "r²SCAN+rVV10": 1.7, "rev-vdW-DF2": 1.6, "r²SCAN+rVV10 with spin–orbit coupling": 1.41, "G₀W₀ from r²SCAN, on HSE06's structure": 2.35}, "valence_band_from_the_vacuum_eV": {"HSE06": -5.47, "screened hybrid": -5.77, "r²SCAN+rVV10": -5.34, "rev-vdW-DF2": -5.31, "r²SCAN+rVV10 with spin–orbit coupling": -5.09}, "static_screening_length_in_r²SCAN+rVV10_Å": 44.1, "formation_energy_eV_per_formula_unit": {"HSE06": -1.94, "r²SCAN+rVV10": -1.62, "rev-vdW-DF2": -1.48}}, "formation_energy_when_neutral_eV": {"caution": "Some of these results are doubtful; see the notes after them.", "from hcp Ru": {"HSE06": 3.9, "r²SCAN+rVV10": 4.49, "rev-vdW-DF2": 4.63}, "notes_on_the_results": {"caution": ["At the charge 0 the same atoms were 0.2 eV lower as another defect, in r²SCAN+rVV10, which isn't counted."]}}, "energy_released_as_the_free_neutral_atom_joins_the_sheet_eV": {"HSE06": 1.38, "r²SCAN+rVV10": 2.18, "rev-vdW-DF2": 2.53}, "charge_with_the_Fermi_level_at_mid_gap": {"HSE06": "0", "screened hybrid": "0", "r²SCAN+rVV10": "0", "rev-vdW-DF2": "0"}, "charges_stable_within_the_gap": {"HSE06": [1, 0, -1], "screened hybrid": [1, 0, -1]}, "charge_transition_levels": [{"transition": "(+1/0)", "caution": "Some of these results are doubtful; see the notes after them.", "from_the_vacuum_eV": {"HSE06": -4.77, "screened hybrid": -4.93, "r²SCAN+rVV10": -5.03, "rev-vdW-DF2": -5.24, "r²SCAN+rVV10 with spin–orbit coupling": -5.03}, "above_the_valence_band_eV": {"HSE06": 0.7, "screened hybrid": 0.84, "r²SCAN+rVV10": 0.31, "rev-vdW-DF2": 0.07, "r²SCAN+rVV10 with spin–orbit coupling": 0.06}, "below_the_conduction_band_eV": {"HSE06": 1.37, "screened hybrid": 1.74, "r²SCAN+rVV10": 1.39, "rev-vdW-DF2": 1.53, "r²SCAN+rVV10 with spin–orbit coupling": 1.35}, "notes_on_the_results": {"caution": ["At the charge 0 the same atoms were 0.2 eV lower as another defect, in r²SCAN+rVV10, which isn't counted."]}}, {"transition": "(0/-1)", "caution": "Some of these results are doubtful; see the notes after them.", "from_the_vacuum_eV": {"HSE06": -3.57, "screened hybrid": -3.7, "r²SCAN+rVV10": -3.79, "rev-vdW-DF2": -4.05, "r²SCAN+rVV10 with spin–orbit coupling": -3.79}, "above_the_valence_band_eV": {"HSE06": 1.9, "screened hybrid": 2.07, "r²SCAN+rVV10": 1.55, "rev-vdW-DF2": 1.26, "r²SCAN+rVV10 with spin–orbit coupling": 1.3}, "below_the_conduction_band_eV": {"HSE06": 0.17, "screened hybrid": 0.51, "r²SCAN+rVV10": 0.15, "rev-vdW-DF2": 0.33, "r²SCAN+rVV10 with spin–orbit coupling": 0.11}, "notes_on_the_results": {"caution": ["At the charge 0 the same atoms were 0.2 eV lower as another defect, in r²SCAN+rVV10, which isn't counted."]}}], "agreement_of_the_methods": "HSE06, r²SCAN+rVV10 and rev-vdW-DF2 agree on the sign of the formation energy from the elements, and span 0.73 eV, or 16% of the largest. HSE06, screened hybrid, r²SCAN+rVV10 and rev-vdW-DF2 agree on its charge at mid-gap. From the vacuum, the 4 functionals' (+1/0) levels span 0.47 eV, or 23% of HSE06's gap. From the vacuum, the 4 functionals' (0/-1) levels span 0.48 eV, or 23% of HSE06's gap.", "states": [{"charge": 1, "method": "HSE06", "net_spin_μB": 3, "structure": "One Ru lies 1.51 Å beyond the sheet's outer plane of atoms, in line with a site of W along the normal, with 3 Se at 2.49 Å and 1 W at 3.15 Å.", "largest_moments_μB": ["Ru 2.43", "Se 0.07", "Se 0.07", "Se 0.07", "W 0.05"], "Bader_charges_e": ["Ru +0.46"], "one_electron_levels_in_the_gap_eV": {"HSE06": ["1.78: up, empty, 36% on W, 35% on Ru, 30% on Se", "1.55: down, empty, 42% on Ru, 30% on Se, 28% on W", "1.72 (×2): down, empty, 42% on Ru, 31% on W, 27% on Se"], "r²SCAN+rVV10 with spin–orbit coupling": ["0.63: empty", "0.81: empty", "0.86: empty", "1.16: empty"]}, "charge_correction_eV": 0.84, "nearest_atoms": ["Ru 0.00 0.00 3.20", "Se 0.00 1.97 1.68", "Se 1.71 -0.99 1.68", "Se -1.71 -0.99 1.68", "W 0.00 0.00 0.05"]}, {"charge": 0, "method": "HSE06", "net_spin_μB": 2, "structure": "One Ru lies 1.24 Å beyond the sheet's outer plane of atoms, in line with a site of W along the normal, with 3 Se at 2.38 Å and 1 W at 2.79 Å.", "largest_moments_μB": ["Ru 1.55", "W 0.28"], "Bader_charges_e": ["Ru +0.15"], "one_electron_levels_in_the_gap_eV": {"HSE06": ["0.04 (×2): up, filled, 60% on W, 27% on Se, 13% on Ru", "0.14: up, filled, 35% on W, 33% on Ru, 32% on Se", "0.03 (×2): down, filled, 53% on W, 26% on Se, 21% on Ru", "0.48: down, filled, 37% on Ru, 32% on Se, 31% on W", "1.89 (×2): down, empty, 42% on W, 31% on Se, 27% on Ru"], "r²SCAN+rVV10 with spin–orbit coupling": ["0.06: filled", "0.17: filled", "1.04 (×2): empty"]}, "nearest_atoms": ["Ru 0.00 0.00 2.98", "Se 0.00 2.07 1.80", "Se 1.79 -1.03 1.80", "Se -1.79 -1.04 1.80", "W 0.00 0.00 0.18"]}, {"charge": -1, "method": "HSE06", "net_spin_μB": 1, "structure": "One Ru lies 1.15 Å beyond the sheet's outer plane of atoms, in line with a site of W along the normal, with 3 Se at 2.30 (×2) and 2.35 Å and 1 W at 2.73 Å.", "largest_moments_μB": ["Ru 0.87", "W 0.11"], "Bader_charges_e": ["Ru -0.03"], "one_electron_levels_in_the_gap_eV": {"HSE06": ["0.10 (×2): up, filled, 52% on W, 28% on Se, 20% on Ru", "0.46: up, filled, 39% on Ru, 32% on W, 29% on Se", "0.52: up, filled, 38% on Ru, 32% on W, 30% on Se", "0.77: up, filled, 44% on Ru, 32% on W, 25% on Se", "0.30: down, filled, 54% on Ru, 24% on Se, 22% on W", "0.37: down, filled, 55% on Ru, 24% on Se, 21% on W", "0.70: down, filled, 36% on Ru, 33% on Se, 31% on W", "1.12: down, filled, 40% on Ru, 35% on W, 25% on Se", "2.06: down, empty, 44% on W, 34% on Se, 22% on Ru"], "r²SCAN+rVV10 with spin–orbit coupling": ["0.09: filled", "0.16: filled", "0.22: filled", "0.29: filled", "0.33: filled", "0.45: filled", "0.57: filled", "0.84: filled", "1.23: empty"]}, "charge_correction_eV": 0.74, "nearest_atoms": ["Ru 0.00 0.00 2.88", "Se -0.07 2.05 1.82", "Se 1.74 -1.08 1.82", "Se -1.81 -1.05 1.81", "W -0.01 -0.01 0.15"]}], "lowest_neutral_shapes_of_the_search": [{"method": "r²SCAN+rVV10, roughly, in the small cell", "above_the_lowest_eV": 0.0, "net_spin_μB": 2, "structure": "One Ru lies 1.19 Å beyond the sheet's outer plane of atoms, in line with a site of W along the normal, with 3 Se at 2.36 Å and 1 W at 2.77 Å."}, {"method": "r²SCAN+rVV10, roughly, in the small cell", "above_the_lowest_eV": 0.86, "net_spin_μB": 2, "structure": "One Ru lies 1.75 Å beyond the sheet's outer plane of atoms, in a hollow, with 3 Se at 2.53 Å."}], "the_same_neutral_atoms_as_another_defect": {"lower_by_eV": {"HSE06": -0.32, "r²SCAN+rVV10": 0.18}, "method": "HSE06", "net_spin_μB": 0, "structure": "One Se lies 1.39 Å outwards and 0.59 Å sideways from a site of Se, with 1 Ru at 2.25 Å and 1 W at 3.17 Å. From it, that site's other neighbours are 2 W at 3.93 and 3.97 Å. One Ru lies 0.25 Å inwards and 0.94 Å sideways from a site of Se, with 4 Se at 2.25, 2.54, 2.62 and 3.14 Å and 4 W at 2.36, 2.40, 3.00 and 3.17 Å."}, "run_times": ["r²SCAN+rVV10 single point in our DFT code (48 atoms): 18 s on 4 vCPUs (AMD EPYC).", "r²SCAN+rVV10 rough relaxations of the search, up to eight in turn, in our DFT code, 18 runs (49 atoms): 76 to 3,946 s each on 4 vCPUs (AMD EPYC, Intel Xeon).", "relaxations with a learned potential, and not DFT (49 atoms): 8 s on one shared H100.", "relaxations with the learned potential PET-MAD, and not DFT (49 atoms): 113 s on 16 vCPUs (AMD EPYC).", "r²SCAN+rVV10 single point in our DFT code, 5 runs (108 to 109 atoms): 36 to 110 s each on 16 vCPUs (AMD EPYC, Intel Xeon).", "r²SCAN+rVV10 relaxation in our DFT code, 10 runs (109 atoms): 78 to 311 s each on 16 vCPUs (AMD EPYC, Intel Xeon).", "HSE06 single point in our DFT code (108 atoms): 14 s on one H200.", "HSE06 relaxation in our DFT code, 7 runs (109 atoms): 18 to 34 s each on one H200.", "r²SCAN+rVV10 search for a lower electronic state in our DFT code, 4 runs (109 atoms): 151 to 450 s each on 16 vCPUs (AMD EPYC, Intel Xeon).", "HSE06 search for a lower electronic state in our DFT code, 4 runs (109 atoms): 36 to 70 s each on one H200.", "screened hybrid single point in our DFT code (108 atoms): 24 s on one H100.", "screened hybrid single point with a search for a lower electronic state in our DFT code, 3 runs (109 atoms): 88 to 132 s each on one H200.", "rev-vdW-DF2 single point in our DFT code (108 atoms): 27 s on 16 vCPUs (AMD EPYC).", "rev-vdW-DF2 relaxation with a search for a lower electronic state in our DFT code, 3 runs (109 atoms): 169 to 190 s each on 16 vCPUs (AMD EPYC).", "r²SCAN+rVV10 spin–orbit single point in our DFT code (108 atoms): 14 s on one H100.", "r²SCAN+rVV10 spin–orbit single point with a search for a lower electronic state in our DFT code, 3 runs (109 atoms): 32 to 44 s each on one H200."]}